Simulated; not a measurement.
{"material": "A free film of monoclinic (P2₁/c) Hf0.5Zr0.5O2 with (001) faces, 6 layers of cations thick, in a 2×1 cell, at its crystal's own lattice, bare, doped with 1 × (1 Mg for Hf and 1 O vacancy) in the cell", "series": ["A free film of Hf0.5Zr0.5O2, 6 layers of cations thick, with 4 in each, at its crystal's own lattice, doped with 1 × (1 Mg for Hf and 1 O vacancy) in the cell. What changes is the phase and its face.", "A free film of monoclinic (P2₁/c) Hf0.5Zr0.5O2 with (001) faces, 6 layers of cations thick, in a 2×1 cell, at its crystal's own lattice, bare, doped with 1 × (a dopant's neutral group) in the cell. What changes is the dopant.", "A free film of a compound in the phase monoclinic (P2₁/c) with (001) faces, 6 layers of cations thick, in a 2×1 cell, at its crystal's own lattice, bare, doped with 1 × (1 Mg for the host's cation and 1 O vacancy) in the cell. What changes is the compound."], "method": "Plane-wave PAW DFT in VASP 6.6.1, with static nuclei and a 600 eV cutoff, on a neutral periodic film of Zr12Hf11MgO47 with 14 Å of vacuum and a dipole correction. It was cut from the crystal's r²SCAN+rVV10 structure (indexed on a cell of 5.109, 5.208 and 5.269 Å at 90.0°, 99.2° and 90.0°), with a face of 10.217 × 5.208 Å at 90.0°. Hf and Zr fill alternate planes, which cross the film. Energies are on a 1×2 k-mesh that is shifted off Γ. Levels are on a 1×2 one with Γ, which can miss a band's edge, and so are HSE06's energies, as differences from r²SCAN+rVV10's. One-shot HSE06 is HSE06's energy and levels on r²SCAN+rVV10's orbitals, without self-consistency. There is no vibrational energy, substrate or electrode. The cell has 24 cation sites, 4 in each layer, so the dopants aren't dilute. At each depth the learned potential PET-MAD, with an electrostatic term of ours, searched their sites and surroundings, from the undoped film's r²SCAN+rVV10 structure. The dopants stay in the named layers of cations, or for an anion beside them, and anything that only balances their charge may lie about a layer further. The middle is only 2 layers under a face's, so it isn't the bulk. It is both central layers, which dopants may share, so the sign of the vacuum's step there can depend on which the search took. A dopant may also take a Zr's place, and that Zr then takes a nearby Hf's in its layer. r²SCAN+rVV10 relaxed the lowest few, with every atom free and steps from PET-MAD, and the other functionals' values are single points on the lowest that keeps the phase, or failing that the lowest. For the solution energy the undoped film takes up 1 cation of rock-salt MgO and gives off 1 cation of monoclinic HfO2. By our own mark, a doped film keeps its phase if the bonds of the half of its cations that lie furthest from the dopants are, as vectors, within 0.16 Å of the undoped film's on average.", "known_errors": ["r²SCAN+rVV10's segregation energies, against 4 estimated from annealed surfaces (Y in ZrO2 and Al2O3, Ca in MgO and Mg in Al2O3): 143% off on average (our mark is 50%), and 3 are too large in size; 4 of 4 have the right sign. This missed our marks. Their trends across dopants, and the solution energies, are unchecked.", "The crystals' ionisation energies in HSE06, one-shot or self-consistent, against 9 from photoemission on oxides and GaN: 7% off on average (our mark is 10%), and 3 are too large in size; the changes between them are 71% off (mark 50%), and 24 of 27 go the right way. This missed our marks.", "A search with twice the effort, from another seed, found a lower form, by over 0.05 eV a cell, in 3 of 35 of the dopants' depths that keep their phase. The largest gain was 1.05 eV a cell, or 70% of their mean solution energy.", "In PBEsol, Quantum ESPRESSO's energies for each area differ from VASP's by 1.1% on average, in 82 of our bare films.", "On average over the 306 of our bare Hf0.5Zr0.5O2 films that had both, one-shot HSE06 differs from self-consistent HSE06 by 0.2% in the energy for each area, +0.05 eV (+0.6%) in the ionisation energy and +0.13 eV (+2.4%) in the gap.", "A dopant's own empty level may be further off. One-shot gaps are wider than self-consistent ones by 10% in TiO2, 32% in CeO2, and within 5% of them in our other compounds that had both.", "A doped film often has several nearly tied forms, and which is lowest can change the vacuum's step by 1 eV, or as much as its whole size."], "thickness_at_the_crystal's_density_nm": 1.56, "segregation_energy_eV_per_Mg": {"about": "The film's energy with the dopants there, over that with them in its middle.", "in the top layer": {"r²SCAN+rVV10": -1.49, "r²SCAN": -1.383, "PBEsol": -1.475, "LDA": -1.745, "one-shot HSE06": -1.391, "methods_agree_on_the_sign": "yes"}, "in the second layer": {"r²SCAN+rVV10": -0.45, "r²SCAN": -0.485, "LDA": -0.64, "one-shot HSE06": -0.691, "methods_agree_on_the_sign": "yes"}}, "about_the_edges": "Against the vacuum beside each face. The film's own edges are its last filled and first empty levels, wherever in the film they lie.", "the_undoped_film's_own_edges_eV": {"r²SCAN+rVV10": {"top": {"ionisation_energy": 7.33, "electron_affinity": 3.25}, "bottom": {"ionisation_energy": 7.81, "electron_affinity": 3.73}, "gap": 4.08}, "one-shot HSE06": {"top": {"ionisation_energy": 8.1, "electron_affinity": 2.8}, "bottom": {"ionisation_energy": 8.58, "electron_affinity": 3.28}, "gap": 5.3}}, "about_the_sites": "Coordinations are Hoppe's effective ones, with their weighted bond lengths, and charges are Bader's. A vacancy's place is the undoped film's O site that is left over when the others are paired with the doped film's anions. Those often move so that two or more sites share the vacancy, and another of them, a few Å away, could then as well have been given.", "with_the_dopants": {"in the top layer": {"search": "PET-MAD relaxed 584 starts, of which 0 left the phase, and r²SCAN+rVV10 relaxed 4. Of PET-MAD's starts, 12 came from the forms that like dopants or hosts take. The others ended +0.01, +0.04 and +0.21 eV from this one.", "r²SCAN+rVV10_change_in_the_bonds_far_from_them_A": 0.01, "that_change_in_each_layer_from_the_top_A": [0.69, 0.16, 0.05, 0.02, 0.01, 0.01], "solution_energy_eV_per_Mg": {"r²SCAN+rVV10": -0.077, "r²SCAN": -0.009, "PBEsol": -0.166, "LDA": -0.322, "one-shot HSE06": 0.012, "methods_agree_on_the_sign": "too close to tell"}, "change_from_the_undoped_film_in_the_top's_vacuum_over_the_bottom's_eV": {"PBEsol": -0.58, "LDA": -0.57}, "the_film's_own_edges_eV": {"r²SCAN+rVV10": {"top": {"ionisation_energy": 6.9, "electron_affinity": 2.69}, "bottom": {"ionisation_energy": 7.96, "electron_affinity": 3.75}, "gap": 4.21}, "one-shot HSE06": {"top": {"ionisation_energy": 7.69, "electron_affinity": 2.2}, "bottom": {"ionisation_energy": 8.75, "electron_affinity": 3.26}, "gap": 5.49}}, "r²SCAN+rVV10_sites": [{"what": "Mg", "depth_under_the_top_layer_A": 0.2, "coordination": 3.9, "bond_A": 2.037, "bader_charge_e": 1.69}, {"what": "O vacancy", "depth_under_the_top_layer_A": -1.21, "distances_to_those_before_A": [3.12]}]}, "in the second layer": {"search": "PET-MAD relaxed 661 starts, of which 1 left the phase, and r²SCAN+rVV10 relaxed 6. Of PET-MAD's starts, 26 came from the forms that like dopants or hosts take. The others ended +0.02, +0.04, +0.66, +0.70 and +0.78 eV from this one.", "r²SCAN+rVV10_change_in_the_bonds_far_from_them_A": 0.05, "that_change_in_each_layer_from_the_top_A": [0.75, 0.65, 0.2, 0.08, 0.04, 0.03], "solution_energy_eV_per_Mg": {"r²SCAN+rVV10": 0.963, "r²SCAN": 0.889, "PBEsol": 0.72, "LDA": 0.783, "one-shot HSE06": 0.712, "methods_agree_on_the_sign": "yes"}, "change_from_the_undoped_film_in_the_top's_vacuum_over_the_bottom's_eV": {"r²SCAN": 0.49, "PBEsol": 0.42, "LDA": 0.43}, "the_film's_own_edges_eV": {"r²SCAN+rVV10": {"top": {"ionisation_energy": 8.14, "electron_affinity": 3.72}, "bottom": {"ionisation_energy": 8.13, "electron_affinity": 3.71}, "gap": 4.41}, "one-shot HSE06": {"top": {"ionisation_energy": 8.89, "electron_affinity": 3.23}, "bottom": {"ionisation_energy": 8.88, "electron_affinity": 3.22}, "gap": 5.65}}, "r²SCAN+rVV10_sites": [{"what": "Mg", "depth_under_the_top_layer_A": 3.06, "coordination": 4.7, "bond_A": 2.006, "bader_charge_e": 1.68}, {"what": "O vacancy", "depth_under_the_top_layer_A": 1.45, "distances_to_those_before_A": [2.89]}]}, "in the middle": {"search": "PET-MAD relaxed 637 starts, of which 56 left the phase, and r²SCAN+rVV10 relaxed 3. Of PET-MAD's starts, 19 came from the forms that like dopants or hosts take. The others ended +0.48 and +0.49 eV from this one.", "r²SCAN+rVV10_change_in_the_bonds_far_from_them_A": 0.14, "that_change_in_each_layer_from_the_top_A": [0.05, 0.09, 0.24, 0.49, 0.32, 0.25], "solution_energy_eV_per_Mg": {"r²SCAN+rVV10": 1.413, "r²SCAN": 1.374, "PBEsol": 1.309, "LDA": 1.423, "one-shot HSE06": 1.402, "methods_agree_on_the_sign": "yes"}, "change_from_the_undoped_film_in_the_top's_vacuum_over_the_bottom's_eV": {"PBEsol": -0.27, "LDA": -0.27}, "the_film's_own_edges_eV": {"r²SCAN+rVV10": {"top": {"ionisation_energy": 7.34, "electron_affinity": 3.27}, "bottom": {"ionisation_energy": 8.12, "electron_affinity": 4.04}, "gap": 4.08}, "one-shot HSE06": {"top": {"ionisation_energy": 8.11, "electron_affinity": 2.79}, "bottom": {"ionisation_energy": 8.89, "electron_affinity": 3.57}, "gap": 5.32}}, "r²SCAN+rVV10_sites": [{"what": "Mg", "depth_under_the_top_layer_A": 7.92, "coordination": 4.9, "bond_A": 2.042, "bader_charge_e": 1.69}, {"what": "O vacancy", "depth_under_the_top_layer_A": 7.23, "distances_to_those_before_A": [2.27]}]}}, "r²SCAN+rVV10_structure_with_the_dopants_in_the_top_layer": {"cell_A": [[10.217, 0.0, 0.0], [0.0, 5.208, 0.0], [0.0, 0.0, 29.3]], "fractional_positions": {"O": "0.7027 0.6811 0.7616; 0.9434 0.1881 0.7472; 0.5747 0.1456 0.7445; 0.4198 0.6715 0.7095; 0.9170 0.6982 0.7025; 0.2293 0.2236 0.6894; 0.7341 0.2678 0.6786; 0.1752 0.7218 0.6730; 0.6844 0.7730 0.6716; 0.4862 0.2736 0.6608; 0.9938 0.2955 0.6527; 0.4590 0.8116 0.6170; 0.9617 0.8126 0.6128; 0.2709 0.2526 0.5969; 0.7723 0.2664 0.5910; 0.2280 0.7435 0.5856; 0.7267 0.7558 0.5833; 0.5376 0.2033 0.5665; 0.0455 0.1823 0.5654; 0.5045 0.6952 0.5243; 0.0033 0.6828 0.5241; 0.3141 0.2452 0.5058; 0.8141 0.2458 0.5032; 0.2698 0.7557 0.4964; 0.7722 0.7558 0.4933; 0.0836 0.3045 0.4767; 0.5817 0.3031 0.4766; 0.5545 0.7964 0.4323; 0.0488 0.8032 0.4320; 0.3557 0.2501 0.4164; 0.8549 0.2568 0.4151; 0.3133 0.7410 0.4079; 0.8153 0.7526 0.4026; 0.1194 0.2047 0.3881; 0.6186 0.2242 0.3866; 0.1198 0.7361 0.3371; 0.6165 0.7807 0.3339; 0.8874 0.2587 0.3295; 0.3722 0.1810 0.3279; 0.3760 0.6902 0.3230; 0.8720 0.7640 0.3119; 0.1577 0.2858 0.2955; 0.6518 0.3355 0.2934; 0.1023 0.7860 0.2465; 0.3894 0.8465 0.2420; 0.6695 0.8321 0.2403; 0.8990 0.2830 0.2384", "Zr": "0.7810 0.9751 0.7297; 0.0564 0.4254 0.7115; 0.3343 0.5375 0.6459; 0.8353 0.5547 0.6388; 0.3805 0.9574 0.5533; 0.8853 0.9618 0.5502; 0.4234 0.5429 0.4627; 0.9261 0.5383 0.4607; 0.4667 0.9546 0.3729; 0.9710 0.9606 0.3703; 0.0072 0.5146 0.2772; 0.5328 0.6515 0.2728", "Hf": "0.5932 0.4910 0.7176; 0.1261 0.0213 0.6293; 0.6208 0.0564 0.6257; 0.1631 0.4542 0.5390; 0.6644 0.4617 0.5364; 0.2053 0.0393 0.4488; 0.7070 0.0487 0.4470; 0.2521 0.4428 0.3588; 0.7394 0.4795 0.3569; 0.2464 0.9325 0.2843; 0.7833 0.0685 0.2742", "Mg": "0.4043 0.0441 0.7106"}}, "run_times": ["a crystal's r²SCAN+rVV10 relaxation in VASP, with steps from PET-MAD, 7 runs (12 to 24 atoms): 246 to 776 s each on 16 vCPUs (AMD EPYC, Intel Xeon).", "a search of the faces with the learned potential PET-MAD, 4 runs (36 to 72 atoms): 219 to 600 s each on 16 vCPUs (AMD EPYC, Intel Xeon).", "a film's r²SCAN+rVV10 relaxation in VASP, with steps from PET-MAD, 17 runs (36 to 72 atoms): 715 to 1,670 s each on 16 vCPUs (AMD EPYC, Intel Xeon).", "a search of the dopants' sites with the learned potential PET-MAD, 12 runs (71 atoms): 171 to 336 s each on 32 vCPUs (AMD EPYC, Intel Xeon).", "a search of the dopants' sites with the learned potential PET-MAD, 14 runs (71 atoms): 13 to 129 s each on 8 vCPUs (AMD EPYC, Intel Xeon).", "a film's single points in VASP, in r²SCAN+rVV10, r²SCAN, PBEsol and the LDA, with Bader's charges by critic2, 4 runs (71 to 72 atoms): 1,577 to 2,049 s each on 16 vCPUs (AMD EPYC, Intel Xeon).", "a film's one-shot HSE06 single point in VASP, after one in r²SCAN+rVV10, 4 runs (71 to 72 atoms): 794 to 1,185 s each on 16 vCPUs (AMD EPYC).", "a crystal's single points in VASP, in r²SCAN+rVV10, r²SCAN, PBEsol and the LDA, with Bader's charges by critic2, 2 runs (2 to 24 atoms): 78 to 379 s each on 8 vCPUs (AMD EPYC).", "a crystal's one-shot HSE06 single point in VASP, after one in r²SCAN+rVV10 (24 atoms): 148 s on 16 vCPUs (AMD EPYC).", "a crystal's r²SCAN+rVV10 relaxation in VASP, with steps from PET-MAD (2 atoms): 70 s on 8 vCPUs (AMD EPYC).", "a crystal's one-shot HSE06 single point in VASP, after one in r²SCAN+rVV10, 2 runs (2 to 12 atoms): 25 to 135 s each on 8 vCPUs (AMD EPYC).", "a crystal's single points in VASP, in r²SCAN+rVV10, r²SCAN, PBEsol and the LDA, with Bader's charges by critic2 (12 atoms): 176 s on 16 vCPUs (AMD EPYC)."]}